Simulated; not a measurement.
{"formula": "LaCuGa3", "space_group": "I4mm", "property": "orbital make-up of the electronic states", "method": {"name": "r²SCAN, with Löwdin's projections of the states", "program": "our DFT code", "known_error": "In our tests on 61 crystals, our DFT code and VASP agreed within 0.05 eV on a centre and 1 point on a share nine times in ten, but another choice of orbitals often changes a share by 10 to 60% of itself, and typically moves a centre by 0.1 eV, or by 0.3 for an early metal's d and 0.7 for a metal's p."}, "notes": ["Our DFT code projects the states on free atoms' orbitals, made orthogonal by Löwdin's method, and our own script averages over energy, so counts and shares are approximate.", "A shell's centre is the mean energy of the middle 80% of its filled states, over all its element's atoms, and its marks are the means around their 10% and 90% points. Its count includes its share of the bonds, so a formally empty shell has one too.", "Energies are from the Fermi level, and states are counted down to −12 eV, or −17 for La 5d, Ga 4s and Ga 4p. A shell may have gaps between its marks, so its centre is a mean and needn't be a level. Weight in a distant band can pull a mark far out, and the centre too.", "Densities of states are of both spins, and are converged to about 5%, except beside narrow peaks and in dips. Those at the Fermi level are averaged over about 0.1 eV, so beside a steep edge they take in its tail.", "The rest of the states lies in shells that aren't named, such as most elements' outer s, or in no orbital, as between the atoms. Most metals' empty p shells aren't projected on, so their neighbours' counts and shares take in part of that weight.", "The d shell of La is wide enough to take in part of the neighbours' states, so its weight in the filled states and at the Fermi level can be too high.", "The f shell of La is empty in the free atom, so its count is mixed in from other states, and its weight in the filled states and at the Fermi level depends much on the projection."], "caution": "The crystal's structure or ground state is in some doubt; see the notes after the results.", "structure": {"cell": {"a": 4.267, "c": 10.468}, "sites": [["La", "2a", 0, 0, 0], ["Cu", "2a", 0, 0, 0.3652], ["Ga", "2a", 0, 0, 0.5965], ["Ga", "4b", 0, 0.5, 0.2494]], "relaxed_in": "r²SCAN", "starting_structure": "a measured one from the Crystallography Open Database"}, "values": {"filled_shells": {"La 5d": {"electrons_per_atom": 2.2, "centre_eV": -2.41, "lower_mark_eV": -6.9, "upper_mark_eV": -0.4}, "La 4f": {"electrons_per_atom": 0.2, "centre_eV": -1.69, "lower_mark_eV": -4.9, "upper_mark_eV": -0.2}, "Cu 3d": {"electrons_per_atom": 9.7, "centre_eV": -3.51, "lower_mark_eV": -4.2, "upper_mark_eV": -2.7}, "Ga 4s": {"electrons_per_atom": 1.1, "centre_eV": -6.39, "lower_mark_eV": -9.4, "upper_mark_eV": -2.3}, "Ga 4p": {"electrons_per_atom": 2.1, "centre_eV": -3.07, "lower_mark_eV": -7.7, "upper_mark_eV": -0.7}}, "states_at_the_fermi_level_per_eV_per_atom": 0.31, "mean_states_per_eV_per_atom_in_ranges_from_the_fermi_level": {"−1.5 to 0 eV": 0.48, "−0.3 to 0 eV": 0.32, "0 to 0.3 eV": 0.28, "0 to 1.5 eV": 0.31}, "shares_at_the_fermi_level_percent": {"Ga 4p": 43, "La 5d": 33, "Ga 4s": 7, "Cu 3d": 5, "La 4f": 5, "the rest": 5}, "states_at_the_fermi_level_per_eV_per_atom_of_its_element": {"La 5d": 0.51, "La 4f": 0.08, "Cu 3d": 0.082, "Ga 4s": 0.037, "Ga 4p": 0.22}}, "ground_state": {"method": "r²SCAN", "program": "our DFT code", "energy_above_hull_meV_per_atom": 0, "magnetic_order": "none"}, "notes_on_the_results": {"notes": ["Within 1.5 eV of the Fermi level the density of states, per eV and atom and averaged over about 0.1 eV, is highest (0.75) at −1.40 eV. Within 1.5 eV of the Fermi level it is lowest (0.21) at +0.85 eV.", "The remaining notes are on the crystal's structure and ground state.", "Learned potentials relaxed some other structures of this formula and put them higher, and DFT didn't calculate them, so one may still be lower."]}, "run_times": {"this_property": ["Our DFT code, r²SCAN single point with density of states (5 atoms, 9×9×9 k-mesh, 17×17×17 k-mesh for the density of states): 72 s on 4 vCPUs (Intel Xeon)."]}}